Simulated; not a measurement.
{"title": "Surface group's replacement, on hydroxylated bixbyite Y₂O₃(111), with 3.1 bridging OH per nm²: MeSO₃H replaces a surface OH with O₃SMe, releasing H₂O", "sort": "surface group's replacement", "process": "Steps of this sort occur in a surface's treatment before or during atomic layer deposition. These molecules and this surface are one of many combinations that were calculated for comparison, and need not be a working process.", "equation": "OH* + MeSO₃H → O₃SMe* + H₂O", "notation": "A star marks what is bound to the surface.", "surface": "hydroxylated bixbyite Y₂O₃(111), with 3.1 bridging OH per nm²", "molecules": ["MeSO₃H, methanesulfonic acid", "H₂O, water"], "series": [{"series": "on several surfaces: MeSO₃H replaces a surface OH with O₃SMe, releasing H₂O", "what_changes": "the surface", "here": "hydroxylated bixbyite Y₂O₃(111), with 3.1 bridging OH per nm²"}, {"series": "on hydroxylated bixbyite Y₂O₃(111), with 3.1 bridging OH per nm²: HY replaces a surface OH with Y, releasing H₂O", "what_changes": "the molecule HY", "here": "MeSO₃H"}], "method": {"slab": "The slab was cut from the bulk crystal, with 3 trilayers, of which the lowest is held. Water was split on it, at places that were sought with the learned potential PET-MAD and ranked in r²SCAN+rVV10. Its back has the same ending, which is held too. The cell has r²SCAN+rVV10's own lattice constants. For this record DFT relaxed all but the 49 held atoms of the slab's 138 (Y₄₈H₁₂O₇₈), in a periodic cell of 14.97 by 14.97 Å at 120° (1.94 nm²) that is 30 Å high.", "dft": "Plane-wave PAW DFT in our DFT code, with a cutoff of 540 eV (around which the plane waves fade out), the Γ point alone, Gaussian smearing of 0.01 eV and a dipole correction. Each gas is one molecule in a box, at the same cutoff. Structures were converged on r²SCAN+rVV10's own forces, to 0.03 eV/Å unless a doubt says otherwise, by our optimiser, in which a learned potential only chooses the next point. Each energy is then a single point with a search for lower electronic states, magnetic ones included. The values in HSE06-D3(BJ), rev-vdW-DF2, RPBE and ωB97M-V are such single points on r²SCAN+rVV10's structures, and not those methods' own minima or saddles. RPBE has no dispersion term, so can put a state that dispersion binds, as it does a large adsorbed molecule, far too high.", "search": "Paths were searched with the potential PET-MAD (PET-MAD-S 1.6, learned from r²SCAN without spin), with D3(BJ) added. From 6 choices of reacting atoms it relaxed 224 poses with the bonds half made, tried to climb from 38 of them to saddles, and drove the bonds from 20 other starts, and found 7 paths, repeats included. The choices were of these sorts: in place of an OH bonded to three Y, with the molecule's hydrogen going straight to the OH; in place of an OH bonded to three Y, with the acid's other oxygen binding. A second learned potential made 103 further searches for saddles and relaxed 200 poses of the adsorbed gas. 2 of the lowest paths were then tried in DFT. The record gives one that runs downhill from the gas if there is one, and otherwise the lowest, preferring those without side reactions. Each saddle has a negative curvature in DFT, and was followed down on both sides. A lower path, or another reaction altogether, may exist. Any barrier between the gas and the path's start wasn't searched for in DFT.", "zero_point_terms": "They are harmonic, from the vibrations of 20 atoms at and around the reacting bonds, with all the others held. Each is for r²SCAN+rVV10's own states, and needn't suit a method whose value is between others. None is given for a value whose free molecule isn't wholly among those atoms.", "warnings": "The optimiser's points go through the program's interface for dynamics, which can warn of a trajectory's energy whenever the search jumps to an unrelated structure. A real change of electronic state at a given structure shows against its single point, and is then listed as a doubt."}, "known_errors": ["This sort of step hasn't been checked against measurements. Where 17 of our saddles' energies from the gas were set against experiments, mostly for small molecules on silicon and metals, r²SCAN+rVV10 was off by 0.38 eV on average (70% of their mean size), and too low in 16. On the same structures the error was 0.30 eV (55%) in rev-vdW-DF2, 0.28 eV (51%) in RPBE.", "In 97 random steps of this kind, searched with one potential, a second search with twice the tries found a path more than 0.1 eV lower, or one with no barrier, in 16, where barriers averaged 0.9 eV. Three slower ones hadn't ended, and neither search can find a mechanism that wasn't among its routes.", "On our structures, mostly of non-metals, VASP's single points repeated 133 of r²SCAN+rVV10's barriers to 0.008 eV on average (1% of their mean size), and 159 reaction energies to 0.012 eV (1%). A finer k-mesh moved such values by under 0.01 eV on average (under 1%), and by 0.17 eV at most.", "Energies are electronic ones, extrapolated to no smearing, with no zero-point, thermal or entropy terms and no spin–orbit coupling. They hold for this slab and coverage, and the slab's size wasn't varied for this case."], "doubts": ["Some of these results are doubtful; see the notes after them."], "reacting_bonds": {"site_and_mechanism": "in place of an OH bonded to three Y, with the molecule's hydrogen going straight to the OH", "bonds_to_form": ["H147–O132", "Y116–O143"], "bonds_to_break": ["O143–H147"], "bonds_free_to_break_or_stay": ["Y102–O132", "Y111–O132", "Y116–O132"]}, "outcome": "One saddle was found on the path. The path's largest rise is from the path's end to the products apart.", "values": [{"quantity": "barrier, for a later part of the step"}, {"quantity": "saddle's energy from the gas, for a later part of the step"}, {"quantity": "reverse barrier, for a part of the step"}, {"quantity": "largest rise"}, {"quantity": "reaction energy"}, {"quantity": "reaction energy to the lowest product found"}, {"quantity": "reaction energy before anything leaves"}, {"quantity": "desorption energy of what leaves"}], "notes": ["In the potential, 3 of the 7 paths that were found reached the product with no saddle."], "states": {"about": "All of these are r²SCAN+rVV10's, unless a key names another method. An atom's number is its place in the cell, and a bonded neighbour is any atom within about 1.3 times the sum of the covalent radii, which at a saddle can be a mere contact. Energies count from the surface before the step, with any arriving gas far away. An imaginary wavenumber is from DFT's curvature along a direction that the optimiser's model gave, so its size is a lower limit. Stiff vibrations are the harmonic ones above 1300 cm⁻¹, of the atoms around the reacting bonds alone. A slab's gap and edges are those of the whole thin slab at its k-points, surface states and underside included, so they aren't the material's own. Where a molecule has no bound empty level, its LUMO is a state of its box. The dipole is the whole cell's, and is positive where its positive end is on top.", "in_order": [{"state": "the surface before the step", "is": "a minimum", "lengths_Å": {"Y102–O132": 2.79, "Y111–O132": 2.5, "Y116–O132": 2.41}, "stiff_vibrations_per_cm": [3835], "bonded_neighbours_Å": {"Y102": "O101 2.23, O79 2.25, O123 2.25, O95 2.26, O99 2.28, O132 2.79", "Y111": "O122 2.22, O85 2.27, O96 2.31, O119 2.31, O101 2.33, O132 2.50", "Y116": "O96 2.15, O125 2.23, O95 2.23, O90 2.34, O132 2.41, O129 2.47", "O132": "H138 0.96, Y116 2.41, Y111 2.50, Y102 2.79"}, "bader_charges_e": {"Y102": 2.21, "Y111": 2.24, "Y116": 2.24, "O132": -1.35}, "gap_eV": {"r²SCAN+rVV10": 3.87, "HSE06-D3(BJ)": 4.67}, "band_edges_from_the_vacuum_eV": {"r²SCAN+rVV10": {"highest_filled": -5.13, "lowest_empty": -1.26}, "HSE06-D3(BJ)": {"highest_filled": -5.8, "lowest_empty": -1.14}}, "dipole_e_Å": 0.03}, {"state": "the arriving gas", "is": "a molecule of CH₄SO₃", "lengths_Å": {"O143–H147": 0.97}, "stiff_vibrations_per_cm": [3767], "bonded_neighbours_Å": {"O143": "H147 0.97, S140 1.61", "H147": "O143 0.97"}, "bader_charges_e": {"O143": -1.24, "H147": 0.62}, "homo_lumo_gap_eV": {"r²SCAN+rVV10": 7.47, "HSE06-D3(BJ)": 8.05}}, {"state": "the path's start", "is": "a minimum", "energy_eV": -1.85, "lengths_Å": {"H147–O132": 1.0, "Y116–O143": 4.53, "O143–H147": 1.67, "Y102–O132": 4.25, "Y111–O132": 4.53, "Y116–O132": 2.49}, "stiff_vibrations_per_cm": [1666, 3151, 3824], "bonded_neighbours_Å": {"Y102": "O79 2.19, O99 2.21, O101 2.22, O123 2.25, O95 2.26", "Y111": "O122 2.19, O119 2.24, O85 2.27, O96 2.31, O141 2.34, O101 2.37", "Y116": "O96 2.17, O125 2.18, O90 2.26, O95 2.27, O132 2.49, O129 2.50", "O132": "H138 0.96, H147 1.00, Y116 2.49", "O143": "S140 1.46", "H147": "O132 1.00"}, "bader_charges_e": {"Y102": 2.17, "Y111": 2.24, "Y116": 2.22, "O132": -1.25, "O143": -1.41, "H147": 0.65, "sum over the atoms from the gas": -0.2}, "gap_eV": {"r²SCAN+rVV10": 3.87, "HSE06-D3(BJ)": 4.68}, "dipole_e_Å": -0.28, "other_bonds_since_the_reactants": "Y111–O141 and Y113–O142 formed"}, {"state": "the saddle", "is": "a saddle", "energy_eV": -1.85, "lengths_Å": {"H147–O132": 0.99, "Y116–O143": 4.46, "O143–H147": 1.67, "Y102–O132": 3.85, "Y111–O132": 4.29, "Y116–O132": 2.46}, "angles_deg": {"O143–H147–O132": 167, "Y102–O132–H147": 127, "Y111–O132–H147": 86, "Y116–O132–H147": 129, "H147–O143–Y116": 33, "O132–Y116–O143": 31}, "imaginary_wavenumber_per_cm": 52, "stiff_vibrations_per_cm": [1659, 3153, 3829], "bonded_neighbours_Å": {"Y102": "O79 2.20, O99 2.21, O101 2.22, O123 2.25, O95 2.26", "Y111": "O122 2.18, O119 2.25, O85 2.27, O96 2.31, O141 2.34, O101 2.38", "Y116": "O96 2.17, O125 2.19, O95 2.26, O90 2.27, O132 2.46, O129 2.49", "O132": "H138 0.96, H147 0.99, Y116 2.46", "O143": "S140 1.46", "H147": "O132 0.99"}, "bader_charges_e": {"Y102": 2.17, "Y111": 2.24, "Y116": 2.23, "O132": -1.26, "O143": -1.41, "H147": 0.65}, "gap_eV": {"r²SCAN+rVV10": 3.88, "HSE06-D3(BJ)": 4.68}, "dipole_e_Å": -0.22, "other_bonds_since_the_reactants": "Y111–O141 and Y113–O142 formed"}, {"state": "the path's end", "is": "a minimum", "energy_eV": -2.66, "lengths_Å": {"H147–O132": 0.97, "Y116–O143": 2.41, "O143–H147": 2.01, "Y102–O132": 2.47, "Y111–O132": 4.57, "Y116–O132": 4.13}, "stiff_vibrations_per_cm": [1620, 3037, 3669], "bonded_neighbours_Å": {"Y102": "O99 2.21, O101 2.22, O79 2.25, O95 2.28, O123 2.34, O132 2.47, H138 2.45", "Y111": "O122 2.18, O119 2.24, O85 2.26, O96 2.31, O101 2.37, O141 2.40", "Y116": "O96 2.17, O125 2.19, O90 2.26, O95 2.26, O143 2.41, O129 2.45", "O132": "H147 0.97, H138 1.00, Y102 2.47", "O143": "S140 1.49, Y116 2.41", "H147": "O132 0.97"}, "bader_charges_e": {"Y102": 2.21, "Y111": 2.24, "Y116": 2.22, "O132": -1.27, "O143": -1.44, "H147": 0.6}, "gap_eV": {"r²SCAN+rVV10": 3.92, "HSE06-D3(BJ)": 4.7}, "dipole_e_Å": 0.09, "other_bonds_since_the_reactants": "Y111–O141 and Y113–O142 formed"}, {"state": "the surface after the step", "is": "a minimum", "lengths_Å": {"Y116–O143": 2.38}, "bonded_neighbours_Å": {"Y102": "O79 2.20, O99 2.21, O101 2.23, O123 2.24, O95 2.26", "Y111": "O122 2.18, O119 2.24, O85 2.27, O96 2.31, O101 2.38, O141 2.40", "Y116": "O96 2.17, O125 2.20, O90 2.26, O95 2.26, O143 2.38, O129 2.45", "O143": "S140 1.48, Y116 2.38"}, "bader_charges_e": {"Y102": 2.18, "Y111": 2.24, "Y116": 2.22, "O143": -1.44}, "gap_eV": {"r²SCAN+rVV10": 3.89, "HSE06-D3(BJ)": 4.68}, "band_edges_from_the_vacuum_eV": {"r²SCAN+rVV10": {"highest_filled": -5.02, "lowest_empty": -1.13}, "HSE06-D3(BJ)": {"highest_filled": -5.69, "lowest_empty": -1.02}}, "dipole_e_Å": 0.13, "other_bonds_since_the_reactants": "Y111–O141 and Y113–O142 formed"}, {"state": "the leaving gas", "is": "a molecule of H₂O", "lengths_Å": {"H147–O132": 0.96}, "stiff_vibrations_per_cm": [1642, 3810, 3914], "bonded_neighbours_Å": {"O132": "H147 0.96, H138 0.96", "H147": "O132 0.96"}, "bader_charges_e": {"O132": -1.13, "H147": 0.57}, "homo_lumo_gap_eV": {"r²SCAN+rVV10": 7.22, "HSE06-D3(BJ)": 7.97}}]}, "structures": {"about": "Positions in Å of the reacting groups and the atoms that hold them, with the vacuum along +z. The slab is periodic in its plane, so two bonded atoms may be printed a cell apart. The minima and saddles are r²SCAN+rVV10's.", "the path's start": "O79 -1.73 9.90 11.88; O85 -3.64 6.17 12.16; O90 -7.35 11.01 13.31; O95 -4.01 10.61 13.61; O96 -5.39 7.87 13.73; O99 0.23 10.68 13.81; O101 -1.90 7.83 13.96; Y102 -1.87 10.05 14.06; Y111 -3.73 6.40 14.41; Y113 -7.29 6.57 14.68; Y116 -5.90 9.81 14.56; O119 -5.55 5.14 14.75; O122 -2.01 5.14 14.87; O123 -1.93 12.13 14.90; O125 -7.74 8.71 14.98; O129 -5.73 12.13 15.48; O132 -5.04 9.96 16.90; H138 -4.15 10.32 16.99; C139 -4.81 5.36 18.37; S140 -5.18 6.90 17.59; O141 -4.10 7.12 16.61; O142 -6.50 6.76 16.97; O143 -5.15 7.94 18.62; H144 -4.76 4.61 17.58; H145 -5.60 5.13 19.08; H146 -3.85 5.45 18.87; H147 -5.11 9.27 17.61", "the saddle": "O79 -1.73 9.90 11.88; O85 -3.64 6.17 12.16; O90 -7.35 11.01 13.31; O95 -4.02 10.62 13.59; O96 -5.38 7.86 13.74; O99 0.22 10.67 13.82; O101 -1.90 7.83 13.96; Y102 -1.88 10.04 14.07; Y111 -3.73 6.39 14.42; Y113 -7.29 6.57 14.69; Y116 -5.89 9.81 14.56; O119 -5.57 5.13 14.75; O122 -2.00 5.13 14.85; O123 -1.94 12.13 14.91; O125 -7.73 8.72 14.98; O129 -5.74 12.12 15.49; O132 -4.69 9.89 16.70; H138 -3.97 10.51 16.87; C139 -4.94 5.43 18.53; S140 -5.15 6.93 17.62; O141 -4.03 6.97 16.66; O142 -6.45 6.84 16.97; O143 -5.06 8.04 18.56; H144 -4.95 4.61 17.81; H145 -5.76 5.34 19.24; H146 -3.98 5.47 19.05; H147 -4.75 9.27 17.48", "the path's end": "O79 -1.73 9.89 11.88; O85 -3.64 6.16 12.16; O90 -7.37 11.04 13.30; O95 -4.01 10.62 13.60; O96 -5.37 7.85 13.73; O99 0.21 10.68 13.83; O101 -1.89 7.80 13.91; Y102 -1.88 10.01 14.12; Y111 -3.72 6.39 14.41; Y113 -7.30 6.57 14.66; Y116 -5.92 9.81 14.50; O119 -5.56 5.16 14.78; O122 -2.00 5.13 14.87; O123 -1.94 12.20 14.93; O125 -7.77 8.70 14.90; O129 -5.72 12.03 15.52; O132 -2.35 10.20 16.54; H138 -2.29 11.16 16.25; C139 -4.84 7.97 18.93; S140 -5.09 7.91 17.18; O141 -3.88 7.28 16.63; O142 -6.31 7.17 16.95; O143 -5.17 9.33 16.74; H144 -4.76 6.95 19.29; H145 -5.70 8.47 19.37; H146 -3.93 8.53 19.13; H147 -3.28 10.00 16.74"}, "notes_on_the_results": {"doubts": ["The old group bridged, but at the path's end O143 has no bond to Y102 and Y111. ", "At the path's start O143–H147 parted already. No saddle was located for that, and one may lie higher.", "Another proposed path, which might be lower, came to nothing in DFT. It reacted in another way first.", "One of the potential's lowest adsorbed complexes reacted as DFT relaxed it, by this step or another, so there may be a way with no barrier, or a deeper well before the saddle.", "At the saddle none of the step's own bonds is clearly forming or breaking: each is either well beyond a bond's length or little changed by the unstable mode, in which O132 moves most. So it's either a very loose saddle or that of another motion on the way, such as a group's turning. Values that rest on it are this path's, and a better path may lie lower."]}, "run_times": ["search for the step's paths with the learned potential PET-MAD and D3(BJ) (147 atoms): 6,126 s on 16 vCPUs (Intel Xeon).", "first guesses at the step's saddles with the learned potential PET-MAD and D3(BJ) (147 atoms): 421 s on 16 vCPUs (AMD EPYC).", "searches for saddles and their ends with a learned potential, and not DFT, 2 runs (147 atoms): 52 to 429 s each on one shared H100.", "relaxations with a learned potential, and not DFT, 2 runs (144 to 147 atoms): 28 to 57 s each on one shared H100.", "checks of the proposed structures with the learned potential PET-MAD and D3(BJ), 2 runs (147 atoms): 53 to 182 s each on 8 vCPUs (AMD EPYC).", "r²SCAN+rVV10 relaxation in our DFT code, with the learned potential PET-MAD choosing the steps, 7 runs (138 to 147 atoms): 57 to 695 s each on 16 vCPUs (AMD EPYC, Intel Xeon).", "r²SCAN+rVV10 single point in our DFT code, with a search for lower electronic states, 10 runs (138 to 147 atoms): 129 to 724 s each on 16 vCPUs (AMD EPYC, AMD EPYC 9755, Intel Xeon, Intel Xeon 6975P-C, Intel Xeon Platinum 8488C).", "r²SCAN+rVV10 relaxation of a molecule in our DFT code, with the learned potential PET-MAD choosing the steps, 2 runs (3 to 9 atoms): 24 to 88 s each on 8 vCPUs (AMD EPYC, Intel Xeon).", "r²SCAN+rVV10 single point of a molecule in our DFT code, with a search for lower electronic states, 2 runs (3 to 9 atoms): 28 to 79 s each on 8 vCPUs (AMD EPYC, Intel Xeon).", "r²SCAN+rVV10 search for saddles and their ends in our DFT code, with the learned potential PET-MAD choosing the steps (147 atoms): 2,871 s on 16 vCPUs (AMD EPYC).", "search for the lowest product with the learned potential PET-MAD and D3(BJ) (147 atoms): 564 s on 16 vCPUs (AMD EPYC).", "rev-vdW-DF2 single point in our DFT code, with a search for lower electronic states, 2 runs (138 to 144 atoms): 109 to 131 s each on 16 vCPUs (AMD EPYC).", "RPBE single point in our DFT code, with a search for lower electronic states, 2 runs (138 to 144 atoms): 71 to 162 s each on 16 vCPUs (Intel Xeon, Intel Xeon Platinum 8488C).", "HSE06-D3(BJ) single point in our DFT code, with a search for lower electronic states, 2 runs (138 to 144 atoms): 640 to 1,473 s each on 16 vCPUs (AMD EPYC 9755, Intel Xeon).", "a run of our DFT code that needed more memory, 3 runs (138 to 144 atoms): 2,280 to 3,143 s each on 16 vCPUs (Intel Xeon).", "ωB97M-V single point in our DFT code, with a search for lower electronic states, 2 runs (138 to 144 atoms): 2,484 to 3,072 s each on 32 vCPUs (AMD EPYC 9755, Intel Xeon).", "rev-vdW-DF2 single point of a molecule in our DFT code, with a search for lower electronic states, 2 runs (3 to 9 atoms): 15 to 19 s each on 8 vCPUs (AMD EPYC, AMD EPYC 9755).", "RPBE single point of a molecule in our DFT code, with a search for lower electronic states, 2 runs (3 to 9 atoms): 9 to 11 s each on 8 vCPUs (AMD EPYC, AMD EPYC 9755).", "HSE06-D3(BJ) single point of a molecule in our DFT code, with a search for lower electronic states, 2 runs (3 to 9 atoms): 21 s each on 8 vCPUs (AMD EPYC, AMD EPYC 9755).", "ωB97M-V single point of a molecule in our DFT code, with a search for lower electronic states, 2 runs (3 to 9 atoms): 55 to 113 s each on 8 vCPUs (AMD EPYC, Intel Xeon).", "rev-vdW-DF2 single points on 4 structures in our DFT code, with a search for lower electronic states (147 atoms): 499 s on 16 vCPUs (Intel Xeon).", "RPBE single points on 4 structures in our DFT code, with a search for lower electronic states (147 atoms): 400 s on 16 vCPUs (AMD EPYC).", "HSE06-D3(BJ) single points on 4 structures in our DFT code, with a search for lower electronic states (147 atoms): 7,554 s on 16 vCPUs (Intel Xeon).", "ωB97M-V single points on 4 structures in our DFT code, with a search for lower electronic states (147 atoms): 11,518 s on 32 vCPUs (AMD EPYC 9755).", "r²SCAN+rVV10 force constants by finite differences in our DFT code, 5 runs (138 to 147 atoms): 1,844 to 3,530 s each on 16 vCPUs (AMD EPYC, Intel Xeon, Intel Xeon 6975P-C).", "r²SCAN+rVV10 force constants by finite differences in our DFT code, 2 runs (3 to 9 atoms): 74 to 114 s each on 8 vCPUs (AMD EPYC 9755)."]}